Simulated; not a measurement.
{"formula": "Ba2MgGe2O7", "space_group": "P-42_1m", "property": "surface energy and band edges", "of": {"face": "(1 0 1)", "termination": "O (out of GeO), with Ba at 0.38 Å, 2 O at 1.28 Å, Ge (out of GeO) at 1.43 Å and MgO at 1.88 Å beneath it as cut"}, "method": {"name": "r²SCAN on a slab, with HSE06 for the band edges that are marked so", "program": "dft", "known_error": "In our tests on ten faces, ionisation energies were on average 0.4 eV off in HSE06 and 0.8 in r²SCAN, and up to 1.1 and 1.7 too low (MgO), and seven faces' affinities 0.3 and 0.4 eV off on average, and up to 0.9 and 1.2; the surface energy is untested."}, "notes": ["The band edges are the crystal's own, and leave out the face's states in the gap.", "The cut isn't flat, but goes round some atoms.", "The cut breaks 16.6 Ba–O (2.68 to 3.01 Å) and 2.4 Mg–O (1.97 Å) bonds per nm², for the two new faces together.", "The slab is bare and stoichiometric. A learned potential (PET-OMat) chose its cut and starting positions, from which r²SCAN relaxed it, with its middle held. A reconstruction may have been missed.", "The remaining notes are on the crystal's structure and ground state.", "The gap in r²SCAN is typically 20 to 30% too narrow, by our tests."], "values": {"surface_energy_J_per_m2": 0.88, "ionisation_energy_eV": 6.09, "electron_affinity_eV": 1.68, "ionisation_energy_hse06_eV": 6.89, "electron_affinity_hse06_eV": 1.37, "gap_at_face_eV": 3.76, "filled_surface_states_above_valence_top_eV": 0.65, "tensile_surface_stress_averaged_over_directions_N_per_m": 0.0, "outer_atoms_move_out_from_slab_middle_A": {"O": -0.12}}, "structure": {"cell": {"a": 8.388, "c": 5.562}, "sites": [["Ba", "4e", 0.1651, 0.6651, 0.4911], ["Mg", "2a", 0, 0, 0], ["Ge", "4e", 0.3589, 0.8589, 0.0421], ["O", "2c", 0, 0.5, 0.8394], ["O", "4e", 0.3612, 0.8612, 0.7315], ["O", "8f", 0.0792, 0.1829, 0.8142]], "relaxed_in": "r²SCAN", "starting_structure": "a calculated one from the Materials Project", "slab": {"atoms": 120, "thickness_A": 23.2, "surface_cell": {"a": 8.39, "b": 10.06, "gamma": 90.0}}}, "ground_state": {"method": "r²SCAN", "program": "dft", "energy_above_hull_meV_per_atom": 0, "magnetic_order": "none"}, "run_times": {"this_property": ["The learned potential PET-OMat, first guess at the structure, which DFT may not use (24 atoms): 8 s on 4 vCPUs (Intel Xeon).", "The learned potential PET-OMat, screening and relaxations of candidate slabs, 3 runs (at most 128 atoms): from 2.1 min (1 face) to 16 min (13 faces) on 16 vCPUs (AMD EPYC), summing to 23 min.", "r²SCAN relaxation in a fixed cell, 7 runs (cell with vacuum): from 21 s (48 atoms, 4 k-points, 5 steps) to 2.2 min (96 atoms, 4 k-points, 12 steps) on 16 vCPUs (AMD EPYC), summing to 7.9 min.", "r²SCAN single point, 8 runs (cell with vacuum): from 20 s (48 atoms, 6 k-points) to 90 s (96 atoms, 6 k-points) on 16 vCPUs (AMD EPYC), summing to 6.4 min.", "r²SCAN single point, 6 runs: from 26 s (24 atoms, 36 k-points) to 57 s (48 atoms, 9 k-points, cell with vacuum) on 4 vCPUs (AMD EPYC), summing to 4.3 min.", "r²SCAN single point with band energies, 3 runs (cell with vacuum): from 42 s (72 atoms, 9 k-points, bands at 10 k-points) to 3.7 min (120 atoms, 6 k-points, bands at 14 k-points) on 16 vCPUs (AMD EPYC), summing to 6.3 min.", "r²SCAN single point with band energies (24 atoms, 16 k-points, bands at 1 k-point): 17 s on 4 vCPUs (AMD EPYC).", "HSE06 single point with band energies (24 atoms, 16 k-points, bands at 1 k-point): 38 s on 16 vCPUs (AMD EPYC).", "HSE06 single point (72 atoms, 4 k-points, cell with vacuum): 35 min on 32 vCPUs (AMD EPYC).", "HSE06 single point, 2 runs (48 atoms, cell with vacuum): 14 min (6 k-points) and 15 min (4 k-points) on 16 vCPUs (AMD EPYC).", "Together these used 39 vCPU-hours.", "These runs were for 4 cuts of its faces together."]}}